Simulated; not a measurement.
{"formula": "Ca2RhPtZn", "space_group": "Imm2", "property": "electric field gradients and quadrupole couplings", "method": {"name": "r²SCAN", "program": "dft", "known_error": "These runs use's own PAW data, which differ from the ground state's."}, "notes": ["The gradients are for atoms at rest. Vzz is the tensor's principal value of largest size. A coupling is the size of eQVzz/h, for the isotope's tabulated quadrupole moment Q (Stone, IAEA, INDC(NDS)-0833, 2021).", "Spin–orbit coupling is left out, which can move the gradients at and beside Pt. In our tests it moved some heavy elements' by next to nothing, and Bi's in Bi₂Se₃ by over half.", "We haven't compared a gradient at Pt with measurement, so the known error doesn't cover it."], "caution": "Some of these results are doubtful; see the notes after them.", "structure": {"cell": {"a": 4.125, "b": 8.666, "c": 5.723}, "sites": [["Ca", "4d", 0, 0.2987, 0], ["Rh", "2a", 0, 0, 0.2629], ["Pt", "2a", 0, 0, 0.7347], ["Zn", "2b", 0, 0.5, 0.5088]], "relaxed_in": "r²SCAN", "starting_structure": "a calculated one from the Open Quantum Materials Database"}, "values": {"sites": {"Ca": {"Vzz_1e21_V_per_m2": -2.91, "asymmetry": 0.74, "isotope": "43Ca", "quadrupole_coupling_size_MHz": 2.87, "highest_NQR_line_MHz": 0.58}, "Rh": {"Vzz_1e21_V_per_m2": -12.2, "asymmetry": 0.45}, "Pt": {"Vzz_1e21_V_per_m2": -37.1, "asymmetry": 0.63, "Vzz_axis": "along c (towards a neighbouring Rh)"}, "Zn": {"Vzz_1e21_V_per_m2": 9.37, "asymmetry": 0.58, "isotope": "67Zn", "quadrupole_coupling_size_MHz": 27.7, "highest_NQR_line_MHz": 7.85}}}, "ground_state": {"method": "r²SCAN", "program": "dft", "energy_above_hull_meV_per_atom": 0, "magnetic_order": "none"}, "notes_on_the_results": {"notes": ["By Löwdin's projections in the DFT code, Pt's d orbitals hold 9.22 electrons, and dxy + dx²−y² − (dxz + dyz)/2 − dz² is +0.09, with z along the axis of Vzz. These counts move charge from anions to cations, so they compare only between sites with like neighbours, and to about 0.03 electron. A positive imbalance makes Vzz more positive, but uneven p orbitals, which aren't counted, often outweigh it.", "The gradient at Pt is what is left of large parts that cancel.", "At Ca, Rh and Zn, a coarser mesh of k-points may change the gradient by up to a quarter, or by 0.04 × 10²¹ V/m² where it is small."]}, "run_times": {"this_property": ["r²SCAN single point with electric field gradients (5 atoms, 4,000 k-points): 84 s on 4 vCPUs (Intel Xeon).", "r²SCAN single point with electric field gradients on a coarser k-mesh as a check (5 atoms, 1,944 k-points): 78 s on 4 vCPUs (Intel Xeon).", "r²SCAN single point (5 atoms, 864 k-points): 31 s on 4 vCPUs (AMD EPYC).", "Together these used 13 vCPU-minutes."]}}